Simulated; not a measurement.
{"formula": "TlSbP2S6", "space_group": "P2_1", "property": "Seebeck coefficient against doping and temperature", "of": {"carriers": "holes"}, "method": {"name": "Boltzmann equation at a constant relaxation time, on HSE06's bands with spin–orbit coupling, as our own script fitted them to its levels and r²SCAN's", "program": "The DFT code and BoltzTraP2 26.3.1", "known_error": "In our only tests with gaps over 1 eV in r²SCAN, on three oxides and TiCoSb, whose gaps reach 2.2 eV, it fell short of all 14 measured coefficients, typically by a third. Our checks add no k-points between the lines that a note describes, so a value can occasionally be off by several times what they show, above all where many bands cross near an edge, as in a supercell."}, "notes": ["Each mass is that of one parabolic band with as many holes and the same conductivity or Seebeck coefficient.", "The values without an axis are for grains of all orientations side by side. In so low a symmetry the axes are the conductivity's principal ones, which are found anew at each doping and temperature.", "While one sign of carrier conducts, the coefficient depends on how the relaxation time changes with energy, and not on its length. The second set of values has scattering in proportion to the density of states, which in doped crystals missed measurements by more, nearly always falling short, and sometimes had the wrong sign.", "The highest power factor is sought among the dopings of 10¹⁷ to 10²¹ per cm³ that give the coefficient the carriers' own sign, and leave the Fermi level within 0.5 eV of the gap.", "Doping only moves the Fermi level in the static crystal's bands, which is crude at 10²¹ per cm³. Phonon drag and polarons are left out, and whether the crystal can be so doped or so heated isn't calculated.", "The remaining notes are on the crystal's structure and ground state.", "The gap in r²SCAN+rVV10 is typically 20 to 30% too narrow, by our tests."], "values": {"net_doping_per_cm3": [1e+18, 1e+19, 1e+20, 1e+21], "seebeck_coefficient_microvolt_per_K": {"300 K": [658, 460, 269, 91], "600 K": [724, 526, 328, 128], "900 K": [748, 549, 350, 147]}, "seebeck_coefficient_with_scattering_by_density_of_states_microvolt_per_K": {"300 K": [572, 375, 197, 85], "600 K": [689, 491, 296, 117], "900 K": [728, 530, 332, 136]}, "seebeck_coefficient_by_axis_microvolt_per_K": {"best conducting": {"300 K": [624, 427, 238, 100], "600 K": [726, 528, 333, 137], "900 K": [755, 557, 358, 152]}, "second": {"300 K": [702, 504, 304, 72], "600 K": [714, 515, 313, 106], "900 K": [728, 530, 331, 128]}, "third": {"300 K": [673, 475, 283, 97], "600 K": [735, 537, 338, 138], "900 K": [758, 560, 361, 157]}}, "conductivity_over_relaxation_time_1e18_per_ohm_m_s": {"300 K": [0.016, 0.16, 1.6, 14], "600 K": [0.014, 0.14, 1.4, 13], "900 K": [0.012, 0.12, 1.2, 11]}, "conductivity_over_relaxation_time_by_axis_1e18_per_ohm_m_s": {"best conducting": {"300 K": [0.023, 0.23, 2.1, 18], "600 K": [0.017, 0.17, 1.7, 16], "900 K": [0.015, 0.15, 1.5, 14]}, "second": {"300 K": [0.014, 0.14, 1.4, 14], "600 K": [0.014, 0.14, 1.4, 11], "900 K": [0.011, 0.11, 1.1, 8.9]}, "third": {"300 K": [0.011, 0.11, 1.1, 11], "600 K": [0.011, 0.11, 1.1, 10], "900 K": [0.0096, 0.096, 0.95, 8.9]}}, "fermi_level_below_the_valence_band_top_eV": {"300 K": [-0.12, -0.06, 0.0, 0.1], "600 K": [-0.31, -0.19, -0.07, 0.08], "900 K": [-0.52, -0.34, -0.16, 0.05]}, "conductivity_mass_in_electron_masses": {"300 K": [1.8, 1.8, 1.8, 2.0], "600 K": [2.0, 2.0, 2.0, 2.2], "900 K": [2.4, 2.4, 2.4, 2.7]}, "seebeck_mass_in_electron_masses": {"300 K": [3.6, 3.6, 3.7, 3.2], "600 K": [3.0, 3.0, 2.9, 2.5], "900 K": [2.4, 2.4, 2.3, 2.0]}, "highest_power_factor_over_relaxation_time_1e10_W_per_m_K2_s": {"300 K": 16, "600 K": 24, "900 K": 25}, "doping_at_that_power_factor_per_cm3": {"300 K": 4e+20, "600 K": 5e+20, "900 K": 6e+20}, "seebeck_coefficient_at_that_power_factor_microvolt_per_K": {"300 K": 159, "600 K": 186, "900 K": 192}, "gap_of_these_bands_eV": 2.51}, "structure": {"cell": {"a": 6.592, "b": 7.667, "c": 9.597, "beta": 91.13}, "sites": [["Tl", "2a", 0.1898, 0, 0.006], ["Sb", "2a", 0.3159, 0.7119, 0.4834], ["P", "2a", 0.1939, 0.2917, 0.3259], ["P", "2a", 0.3002, 0.5106, 0.1916], ["S", "2a", 0.0707, 0.7062, 0.7529], ["S", "2a", 0.0897, 0.6964, 0.2291], ["S", "2a", 0.1683, 0.4069, 0.5206], ["S", "2a", 0.3309, 0.4247, 0.0003], ["S", "2a", 0.4123, 0.1014, 0.3245], ["S", "2a", 0.441, 0.0863, 0.6991]], "relaxed_in": "r²SCAN+rVV10", "starting_structure": "a calculated one from the Materials Project"}, "ground_state": {"method": "r²SCAN+rVV10", "program": "dft", "energy_above_hull_meV_per_atom": 0, "magnetic_order": "none"}, "notes_on_the_results": {"notes": ["The bands are r²SCAN's, corrected by a fit to HSE06's own levels at 35 k-points. Near the edges the fit misses a point that is left out of it by about 6 meV, on average.", "The bands have a gap of 2.51 eV, against a gap of 2.09 eV in r²SCAN with spin–orbit coupling.", "Within 0.3 eV of their top, the valence bands have maxima at the zone-boundary point k = (0.5, 0, 0) (one valley), at a point near k = (0.23, 0.35, 0.06) (4 valleys, 0.04 eV lower) and at a point near k = (0.28, 0.5, 0.06) (2 valleys, 0.11 eV lower). Here k is in the reciprocal axes of the conventional cell. Valleys with a barrier of under 15 meV between them count as one. Where two bands cross, the interpolation can make the crossing look like a valley.", "The sums count the calculated bands' states within 1.2 eV of the band edges, with BoltzTraP2's limit on the Fermi function's argument (fd._FD_XMAX) set to 60. For the second set, our script finds the mean squared velocity at each energy in bins of 0.005 meV, on up to eight randomly shifted k-meshes.", "BoltzTraP2 interpolated the bands from 1,214 k-points that symmetry leaves distinct, and misses further points near the edges by about 1 meV. The crystal's lattice planes lie up to 9.6 Å apart, so each k-point near a band edge was put on a line of 16 across the zone, at right angles to those planes. As a check, the sums were repeated with lines of half as many, and with a Fourier series that is smoother from one line to the next, each time with other random shifts. That changes the given tables of Seebeck coefficients and conductivities by 2% or less, with a coefficient's size taken as at least 86 μV/K and at most 500."]}, "run_times": {"this_property": ["r²SCAN single point (20 atoms, 24 k-points): 18 s on 4 vCPUs (AMD EPYC).", "r²SCAN single point (20 atoms, 80 k-points): 13 s on 16 vCPUs (AMD EPYC).", "r²SCAN single point with band energies, 3 runs (20 atoms, 24 k-points): from 12 s (bands at 20 k-points) to 23 s (bands at 74 k-points) on 16 vCPUs (AMD EPYC), summing to 51 s.", "r²SCAN+SOC single point with band energies, 7 runs (20 atoms, 24 k-points): from 31 s (bands at 5 k-points) to 94 s (bands at 74 k-points) on 16 vCPUs, summing to 6.2 min.", "Gaussian-process model of a hybrid's correction to the bands, 3 runs: 2 to 3 s each on 4 vCPUs (AMD EPYC), summing to 7 s.", "HSE06+SOC single point with band energies, 2 runs (20 atoms, 8 k-points, light settings): 3.5 min (bands at 12 k-points) and 5.3 min (bands at 18 k-points) on 32 vCPUs (Intel Xeon).", "r²SCAN+SOC single point with band energies, 11 runs (20 atoms, 24 k-points): from 2.5 min (bands at 92 k-points) to 4.8 min (bands at 91 k-points) on 16 vCPUs (Intel Xeon), summing to 37 min.", "BoltzTraP2, band interpolation and Boltzmann transport, 3 runs (20 atoms, 32 bands): from 25 s (1,214 irreducible k-points) to 28 s (614 irreducible k-points) on 4 vCPUs (AMD EPYC), summing to 78 s.", "BoltzTraP2, band interpolation and search for valleys (20 atoms, 32 bands, 213 irreducible k-points): 4 s on 4 vCPUs (AMD EPYC).", "Together these used 16 vCPU-hours."]}}